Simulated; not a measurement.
{"formula": "MnSnSb", "space_group": "Fddd", "property": "magnetic ground state among collinear orders", "method": {"name": "r²SCAN", "program": "dft", "known_error": "On metals of V to Ni other than oxides and halides in our tests, it told rightly whether a magnet has a net moment or is an antiferromagnet in 82 of 96, made strong magnets' net moments 14% too large on average, and gave moments to 13 of 22 that have no magnetic order. Its competing phases and elements may have used any of our builds. Put on one zero, their energies agreed within 0.13 meV per atom in nine of ten, but about one magnetic run in fifty ended in another state."}, "notes": ["The moments are spins alone, and a site's is that within a sphere whose radius is about 0.4 of its atom's shortest bond.", "The values with spin–orbit coupling rest on a further run, with no atom moved and the spins started along c. All the others leave it out.", "Moments that are too large can reverse the polarisation's sign, as they do in iron.", "r²SCAN puts grey tin, the reference for Sn, about 0.1 eV per atom too far below white tin, the metal (against the real difference in Mehl et al., arXiv:2010.07168). So a metal's formation energy can be about 0.1 eV too high for each Sn atom, as our fit to measured intermetallics also finds, with a wide scatter. That changes its energy above the hull only where elemental Sn is a competing phase.", "In our tests r²SCAN made most magnetic metals' net moments too large, a few by over half. A weak moment can be several times too large, and even a large one may not be real.", "r²SCAN's large moments on Mn made several metals' volumes over 5% too large in our tests."], "caution": "Some of these results are doubtful; see the notes after them.", "values": {"magnetic_order": "ferromagnetic", "kind_of_order_is_decided_in_this_method": true, "net_moment_μB_per_formula_unit": 3.21, "magnetisation_T": 0.58, "site_moments_μB": {"Mn": 3.57, "Sn": -0.09, "Sb": -0.13}, "spin_polarisation_at_fermi_level_percent": -23, "with_spin_orbit": {"sizes_of_spin_moments_μB": {"Mn": 3.6}, "net_spin_moment_μB_per_formula_unit": 3.3}, "without_it_on_the_same_k_points": {"sizes_of_spin_moments_μB": {"Mn": 3.61}, "net_spin_moment_μB_per_formula_unit": 3.31}, "list_of_orders": [{"order": "parallel spins", "energy_meV_per_magnetic_atom": 0}, {"order": "spins opposed in none of the Mn–Mn pairs at 2.77 Å and half at 4.93 Å", "energy_meV_per_magnetic_atom": 24}, {"order": "spins opposed in all of the Mn–Mn pairs at 2.77 Å and all at 4.93 Å", "energy_meV_per_magnetic_atom": 44}, {"order": "spins opposed in half of the Mn–Mn pairs at 2.77 Å and all at 4.93 Å", "energy_meV_per_magnetic_atom": 47}]}, "structure": {"origin_choice": 2, "cell": {"a": 5.411, "b": 9.669, "c": 19.595}, "sites": [["Mn", "16g", 0.125, 0.125, 0.2505], ["Sn", "16f", 0.125, 0.292, 0.125], ["Sb", "16g", 0.125, 0.125, 0.546]], "relaxed_in": "r²SCAN", "starting_structure": "a calculated one from the Alexandria database"}, "ground_state": {"method": "r²SCAN", "program": "dft", "energy_above_hull_meV_per_atom": 180}, "notes_on_the_results": {"notes": ["By their coarse meshes of k-points, the list's energies can be several meV off.", "The polarisation is averaged over about 0.1 eV, and is negative since it favours the minority spin.", "This is the lowest state found from 12 collinear starts. The list's distances and energies, per Mn, are from rougher runs with fewer k-points, on the structure relaxed from parallel spins. With the two compared states relaxed and with the full k-points, the best other state lies 18.0 meV per Mn higher. The list leaves out further states, from +58 up."]}}